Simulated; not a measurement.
{"formula": "Cr2Ti4O11", "space_group": "P-1", "property": "effective masses", "method": {"name": "r²SCAN+U without spin–orbit coupling or phonons, as the bare bands' conductivity masses, averaged over each edge's carriers at 300 K", "program": "The DFT code and BoltzTraP2 26.3.1"}, "notes": ["A carrier's mass is the harmonic mean over directions.", "The distance to the next band is the least at one k-point, among the states within 0.1 eV of the edge.", "The moments are held in their order, which a real crystal may have lost at 300 K. Another order, even of nearly the same energy, can halve or double a heavy mass.", "Values are capped at 50 mₑ. A heavier mass is only rough, and the interpolation's noise can make it far too light.", "These masses can depend strongly on the U, and with the same U two codes differed by a quarter in one of our tests. Real carriers in such a crystal may hop as small polarons, which are left out.", "The remaining notes are on the crystal's structure and ground state.", "In our tests on oxides, the gap in r²SCAN with a U missed measured ones by 0.5 eV on average, and was about as often too wide as too narrow.", "r²SCAN+U can choose the wrong magnetic order, or give one to a crystal that really has none."], "caution": "Some of these results are doubtful; see the notes after them.", "structure": {"cell": {"a": 5.466, "b": 7.159, "c": 9.603, "alpha": 89.98, "beta": 99.09, "gamma": 108.68}, "sites": [["Cr", "2i", 0.1639, 0.1921, 0.4437], ["Cr", "2i", 0.1759, 0.6911, 0.4462], ["Ti", "2i", 0.2249, 0.6432, 0.0909], ["Ti", "2i", 0.227, 0.1405, 0.0919], ["Ti", "2i", 0.313, 0.0638, 0.7415], ["Ti", "2i", 0.3178, 0.5673, 0.7296], ["O", "2i", 0.0102, 0.4055, 0.3883], ["O", "2i", 0.0523, 0.0726, 0.2529], ["O", "2i", 0.0983, 0.8613, 0.0262], ["O", "2i", 0.1233, 0.5177, 0.895], ["O", "2i", 0.1835, 0.2964, 0.6465], ["O", "2i", 0.2176, 0.9582, 0.5371], ["O", "2i", 0.3382, 0.7597, 0.2795], ["O", "2i", 0.3624, 0.4192, 0.1522], ["O", "2i", 0.4091, 0.1993, 0.9222], ["O", "2i", 0.4379, 0.8563, 0.7999], ["O", "2i", 0.4756, 0.6665, 0.571]], "relaxed_in": "r²SCAN+U (U = 1 eV on Cr and 1.4 eV on Ti)", "starting_structure": "a calculated one from the Open Quantum Materials Database"}, "values": {"electron_mass_mₑ": 2.1, "electron_masses_by_direction_mₑ": {"at 5° from the normal to the ac plane": 0.91, "at 4° from a": 3.3, "normal to the ab plane": "over 50"}, "electron_density_of_states_mass_mₑ": 3.8, "effective_density_of_conduction_states_at_300_K_per_cm3": 1.9e+20, "distance_to_the_next_conduction_band_of_its_spin_eV": 0.0, "hole_mass_mₑ": 29, "hole_masses_by_direction_mₑ": {"along b": 11, "at 17° from the normal to the bc plane": "over 50", "at 7° from the normal to the ab plane": "over 50"}, "hole_density_of_states_mass_mₑ": 13, "effective_density_of_valence_states_at_300_K_per_cm3": 1.2e+21, "distance_to_the_next_valence_band_of_its_spin_eV": 0.24}, "ground_state": {"method": "r²SCAN+U", "program": "dft", "energy_above_hull_meV_per_atom": 30, "magnetic_order": "antiferromagnetic"}, "notes_on_the_results": {"notes": ["Electrons: 0.91 mₑ at 5° from the normal to the ac plane, 3.26 at 4° from a and 490 normal to the ab plane, with a harmonic mean of 2.14. Their density-of-states mass, with all bands and valleys, is 3.80 mₑ. At the edge's own wavevector, the next band of its spin lies 0.07 eV higher. Among the states within 0.1 eV of the edge, that vertical distance falls to zero.", "Holes: 10.6 mₑ along b, 190 at 17° from the normal to the bc plane and 400 at 7° from the normal to the ab plane, with a harmonic mean of 29.4. Their density-of-states mass, with all bands and valleys, is 12.9 mₑ. At the edge's own wavevector, the next band of its spin lies 0.36 eV lower. Among the states within 0.1 eV of the edge, that vertical distance falls to about 0.24 eV.", "The magnetic cell is twice as large as the crystal's primitive cell. That folds the bands, so the next band can be the same one, brought from another wavevector."], "on_the_method": {"known_error": "We have no test on magnets or on bands as narrow as its holes', whose masses depend strongly on the functional and the U, and whose real carriers often hop as small polarons."}}, "run_times": {"this_property": ["r²SCAN+U single point with band energies, 10 runs (68 atoms, 72 k-points, spin-polarised): from 66 s (bands at 1 k-point) to 5.3 min (bands at 160 k-points) on 16 vCPUs (AMD EPYC), summing to 41 min.", "BoltzTraP2, band interpolation and Boltzmann transport (68 atoms, 30 bands, 569 irreducible k-points): 10 s on 4 vCPUs (AMD EPYC).", "Together these used 11 vCPU-hours."]}}